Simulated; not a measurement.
{"formula": "Na2CaSnAs2", "space_group": "Pmc2_1", "property": "orbital make-up of the electronic states", "method": {"name": "r²SCAN+rVV10, with Löwdin's projections of the states", "program": "our DFT code", "known_error": "In our tests on 61 crystals, our DFT code and VASP agreed within 0.05 eV on a centre and 1 point on a share nine times in ten, but another choice of orbitals often changes a share by 10 to 60% of itself, and typically moves a centre by 0.1 eV, or by 0.3 for an early metal's d and 0.7 for a metal's p."}, "notes": ["Our DFT code projects the states on free atoms' orbitals, made orthogonal by Löwdin's method, and our own script averages over energy, so counts and shares are approximate.", "A shell's centre is the mean energy of the middle 80% of its filled states, over all its element's atoms, and its marks are the means around their 10% and 90% points. Its count includes its share of the bonds, so a formally empty shell has one too.", "Energies are from the valence-band top, and states are counted down to −17 eV. A shell may have gaps between its marks, so its centre is a mean and needn't be a level. Weight in a distant band can pull a mark far out, and the centre too.", "The shares of the highest filled and the lowest empty state are means over any states that are degenerate with them. Those within 0.3 eV can differ, since a flatter band nearby can outweigh that state.", "The rest of the states lies in shells that aren't named, such as most elements' outer s, or in no orbital, as between the atoms. Most metals' empty p shells aren't projected on, so their neighbours' counts and shares take in part of that weight.", "The empty d shell of Ca is projected on for the shares, and not for the counts.", "The d shell of Ca is wide enough to take in part of the neighbours' states, so its weight in the filled states can be too high.", "These states are calculated without spin–orbit coupling, which would split Sn 5p."], "caution": "The crystal's structure or ground state is in some doubt; see the notes after the results.", "structure": {"cell": {"a": 4.077, "b": 8.632, "c": 8.574}, "sites": [["Na", "2a", 0, 0.2042, 0], ["Na", "2b", 0.5, 0.0921, 0.2877], ["Ca", "2a", 0, 0.4369, 0.3949], ["Sn", "2b", 0.5, 0.2616, 0.7038], ["As", "2a", 0, 0.1282, 0.5365], ["As", "2b", 0.5, 0.4362, 0.1265]], "relaxed_in": "r²SCAN+rVV10", "starting_structure": "a calculated one from the Alexandria database"}, "values": {"filled_shells": {"Sn 5s": {"electrons_per_atom": 1.6, "centre_eV": -6.97, "lower_mark_eV": -11.2, "upper_mark_eV": -2.1}, "Sn 5p": {"electrons_per_atom": 2.6, "centre_eV": null, "lower_mark_eV": null, "upper_mark_eV": -0.9}, "As 4s": {"electrons_per_atom": 1.7, "centre_eV": -10.29, "lower_mark_eV": -11.4, "upper_mark_eV": -6.6}, "As 4p": {"electrons_per_atom": 4.3, "centre_eV": -2.08, "lower_mark_eV": -4.4, "upper_mark_eV": -0.7}}, "shares_within_0.3_eV_of_the_valence_band_top_percent": {"As 4p": 61, "Sn 5p": 19, "Sn 5s": 6, "Ca 3d": 6, "As 4s": 1, "the rest": 7}, "shares_within_0.3_eV_of_the_conduction_band_bottom_percent": {"Sn 5p": 25, "As 4p": 25, "Ca 3d": 7, "As 4s": 6, "Sn 5s": 6, "the rest": 31}, "shares_of_the_highest_filled_state_percent": {"As 4p": 93, "Ca 3d": 5, "the rest": 2}, "shares_of_the_lowest_empty_state_percent": {"Sn 5p": 25, "As 4p": 22, "Sn 5s": 7, "As 4s": 7, "Ca 3d": 4, "the rest": 34}}, "ground_state": {"method": "r²SCAN+rVV10", "program": "our DFT code", "energy_above_hull_meV_per_atom": 37, "magnetic_order": "none"}, "notes_on_the_results": {"notes": ["Part of Sn 5p lies far down, among the s bands, which pull its lower mark down to −8.9 eV, and can pull its centre too, which comes out at −3.09 eV, so neither is given as a value.", "The remaining notes are on the crystal's structure and ground state.", "In r²SCAN+rVV10, a gap as narrow as this crystal's is often half the real one, or less."]}, "run_times": {"this_property": ["Our DFT code, r²SCAN+rVV10 single point with density of states, 2 runs (12 atoms, 112 k-points, 686-point k-mesh for the density of states): 61 to 68 s each on 16 vCPUs (Intel Xeon).", "Of these, the runs added for the analysis of the shells (methods run: r²SCAN+rVV10) used 16 vCPU-minutes.", "Of these, the runs added for the analysis of the band edges (methods run: r²SCAN+rVV10) used 18 vCPU-minutes.", "A calculation may also rest on runs that weren't added for it."]}}